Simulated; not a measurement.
{"material": "amorphous SiO₂/largely crystalline HfO₂ with an oxide layer of 75% Ti and 25% V", "family": "dipole layers between amorphous silica and largely crystalline hafnia", "design": {"dopant": "V", "codopant": "Ti", "share": 75}, "added_cations_1e14_per_cm2": {"Ti": 5.44, "V": 1.81}, "method": "Learned potentials made this structure. NEP89 quenched the two films, and PET-MAD relaxed them, and then, with every mass set to 25 u, melted the middle of the stack at 5000 K, held it at 3200 K for 4.5 ps, cooled it to 1400 K in 9 ps and then to 100 K, and relaxed it. r²SCAN at 500 eV (PAW, Γ point, dipole correction) then relaxed it for up to 12 steps, towards 0.12 eV/Å. Atoms tagged 0 stayed where the potentials put them, and those tagged 2 moved as one body. The undoped stacks' and crystalline oxides' values were calculated beforehand in the DFT code, with the same PAW files. A threshold shift is the vacuum step of a blank, which is the same stack with a layer of HfO₂, less this stack's.", "check_against_measurements": "This method missed its check: for six elements, differences between mean shifts were 0.32 V off, where 0.25 was allowed and predicting no change gives 0.44. That supports a large change's direction, and not its size. The other quantities are unchecked. Measured with Ti alone, in other stacks: about +0.25 V for 1 nm of its oxide (Maeng et al., Applied Physics Letters 96, 082905, 2010). No measured shift was compared for V.", "limits": "There is no silicon channel, gate metal or fixed charge, and the layer was put at the interface by hand. The potentials have no explicit long-range electrostatics. PET-MAD's energies favour large dipoles more than r²SCAN's do, so it probably exaggerates differences between layers. The slab's free faces can set its gap. The melt's height is fixed by an assumed volume for each oxide, which the added thickness mostly repeats.", "note": "This is one small glass. Its step scatters from glass to glass by 0.6 to 1.2 V, depending on the layer, so only the mean of many is a prediction. A state's shares are as the DFT code divides it among the atoms, and another division would give other shares.", "zero_of_the_shifts": "The blank only adds HfO₂ to HfO₂, which should shift nothing, yet its vacuum step lies 0.26 ± 0.05 V from that of the stack with no layer, for an unknown cause. So the zero of these shifts is unsure by about that much, and those from the blank were mostly more negative than the measured ones. This layer's mean shift is negative from the blank and positive from the stack with no layer, so the calculation doesn't show which way it moves a threshold.", "threshold_shift_of_all_cells_V": {"mean": -0.18, "standard_error": 0.066, "cells": 126, "mean_from_the_stack_with_no_layer": 0.095}, "r2SCAN": {"vacuum_step_hafnia_less_silica_eV": 0.07, "slab_gap_eV": 2.137, "highest_filled_state_shares": {"Si": 0.0, "O": 0.95, "Hf": 0.05, "Ti": 0.0, "V": 0.0}, "lowest_empty_state_shares": {"Si": 0.0, "O": 0.25, "Hf": 0.03, "Ti": 0.03, "V": 0.69}, "threshold_shift_V": -0.466, "largest_force_left_eV_per_angstrom": 0.055, "dopants": {"Ti": {"effective_coordination_number": 4.41, "oxygen_bond_angstrom": 1.887, "share_of_its_oxygens_on_Si": 0.43, "share_of_its_oxygens_on_Hf": 0.57}, "V": {"effective_coordination_number": 4.02, "oxygen_bond_angstrom": 1.734, "share_of_its_oxygens_on_Si": 0.22, "share_of_its_oxygens_on_Hf": 0.67}}, "Si_O_Si_bridges": 40, "oxygens_on_one_Si": 16, "O_O_bonds": 0}, "structure_from_the_learned_potentials": {"cell_angstrom": [10.5, 10.5, 30.0], "elements": "Si O O Si Si Si Si O O Si Si O Si O O O O O O Si O O Si O O O O Si O Si O Si O O O O O O Si O O O Si O Si O Si Si O Si O Si Si O O Si O O O O O O O Si O Si O O O O O O O O O O Hf O O O O O O Hf Hf O Hf Hf Hf Hf O Hf O O Hf Hf Hf O O O O O O Hf Hf O O O O O O O Hf O O Hf O O O O O Hf O Hf O O O O O O O Hf O Hf O Hf Hf O O O Hf O Hf Hf O O O O O O O O Ti O O O Ti O V O O Ti O Ti O V Ti O Ti", "tags": "1110011111001010100011011001101010001010101110000111001010011011011101011112112112111111121112112111212211211121221112212111221212211211211122111111111111111111111111111", "positions_angstrom": [[8.107, 0.642, 13.519], [3.354, 2.356, 10.61], [4.548, 4.638, 10.659], [3.596, 3.694, 6.592], [5.059, 10.08, 8.412], [8.721, 4.39, 11.663], [4.61, 4.943, 12.244], [1.682, 8.907, 14.864], [9.154, 4.98, 20.019], [2.14, 6.584, 11.998], [6.963, 6.134, 8.18], [6.933, 4.547, 8.47], [9.646, 9.845, 11.112], [4.485, 0.013, 5.202], [6.934, 1.751, 13.369], [4.47, 0.942, 7.716], [4.863, 7.984, 11.439], [0.477, 1.61, 7.859], [4.698, 9.013, 7.264], [1.615, 8.083, 7.051], [4.459, 3.573, 13.18], [10.296, 5.836, 9.299], [4.222, 6.594, 6.545], [8.668, 5.967, 11.392], [7.645, 3.578, 10.804], [10.227, 4.294, 7.202], [6.672, 10.283, 8.579], [5.825, 7.541, 12.644], [3.272, 10.194, 11.974], [5.058, 1.201, 6.199], [8.059, 5.799, 15.235], [3.952, 9.093, 5.801], [10.116, 0.108, 9.756], [4.401, 7.62, 5.265], [2.312, 8.982, 5.842], [0.42, 6.954, 6.979], [0.298, 9.522, 12.25], [8.428, 6.353, 7.477], [4.294, 3.308, 9.694], [5.656, 6.439, 7.288], [8.564, 0.172, 12.02], [4.059, 3.789, 8.14], [3.664, 8.963, 11.036], [2.416, 7.904, 11.088], [7.115, 3.205, 9.342], [4.502, 2.638, 5.748], [7.608, 0.792, 7.68], [0.862, 3.185, 7.676], [8.03, 2.126, 8.551], [8.01, 7.325, 10.85], [7.191, 3.437, 15.408], [0.617, 4.718, 10.146], [9.959, 5.845, 7.718], [2.048, 3.235, 6.576], [9.125, 8.431, 10.503], [10.395, 0.1, 8.113], [7.036, 7.001, 9.573], [1.39, 3.783, 9.103], [3.802, 5.15, 5.944], [4.167, 9.65, 9.664], [1.665, 1.181, 15.574], [8.996, 0.065, 7.251], [9.956, 3.776, 15.238], [1.742, 3.5, 18.596], [0.916, 9.347, 7.852], [8.458, 4.29, 14.798], [5.698, 2.498, 9.612], [7.287, 7.977, 12.148], [6.688, 1.162, 6.364], [1.743, 5.411, 11.013], [2.917, 7.122, 7.46], [5.866, 5.892, 12.645], [2.488, 7.737, 17.589], [8.701, 1.833, 17.693], [7.242, 9.919, 18.145], [6.819, 0.39, 24.798], [8.042, 3.4, 19.088], [4.321, 2.945, 15.829], [8.749, 6.167, 23.158], [1.476, 2.011, 18.052], [1.835, 3.699, 14.639], [10.013, 4.126, 22.416], [4.652, 9.079, 18.681], [8.078, 0.382, 16.536], [6.688, 5.766, 16.677], [6.611, 4.057, 20.507], [10.452, 0.778, 18.749], [5.924, 5.812, 19.911], [0.275, 2.465, 21.486], [5.347, 5.967, 23.667], [9.198, 7.683, 20.992], [5.699, 2.429, 21.787], [9.794, 7.848, 18.15], [3.659, 9.558, 23.626], [5.703, 10.331, 19.94], [10.388, 6.029, 21.71], [7.686, 7.745, 22.452], [1.15, 0.797, 20.586], [8.473, 4.646, 17.547], [1.602, 10.017, 17.884], [6.731, 4.968, 24.642], [4.09, 2.801, 20.529], [0.451, 7.668, 22.922], [5.579, 10.009, 23.607], [2.772, 6.91, 19.5], [5.866, 7.861, 16.506], [7.493, 2.833, 22.708], [6.365, 1.761, 19.66], [0.728, 4.437, 17.721], [3.081, 8.033, 21.03], [2.071, 2.63, 22.542], [3.193, 3.994, 18.202], [2.823, 0.702, 22.37], [6.145, 8.037, 23.778], [4.11, 1.113, 18.071], [8.225, 8.541, 19.209], [1.47, 3.7, 20.178], [6.464, 0.422, 21.99], [4.705, 4.254, 22.644], [6.764, 8.703, 20.655], [3.592, 6.698, 24.17], [3.0, 4.208, 21.663], [0.876, 6.382, 19.762], [0.645, 8.486, 16.672], [8.628, 9.424, 23.069], [9.972, 0.958, 22.513], [3.935, 9.683, 16.174], [8.984, 2.554, 24.747], [7.324, 6.735, 18.637], [1.92, 5.793, 22.135], [4.539, 1.444, 23.194], [9.848, 5.86, 18.364], [9.553, 2.308, 19.907], [8.261, 1.082, 23.628], [6.123, 0.981, 16.022], [10.278, 9.5, 21.85], [8.385, 4.209, 23.843], [0.973, 6.891, 13.091], [9.504, 9.962, 19.956], [4.08, 0.134, 20.929], [2.542, 7.825, 22.925], [1.538, 9.757, 22.674], [4.76, 2.862, 18.632], [3.287, 1.579, 12.429], [9.757, 8.412, 14.701], [10.167, 3.878, 11.135], [8.506, 4.083, 13.201], [9.847, 10.086, 17.006], [0.15, 6.49, 16.291], [3.956, 5.482, 20.331], [7.432, 10.023, 14.565], [3.376, 5.89, 12.825], [5.327, 9.935, 14.899], [2.635, 5.616, 15.936], [5.315, 8.385, 13.919], [4.626, 6.601, 18.312], [2.724, 0.588, 17.001], [6.196, 6.392, 21.83], [4.403, 8.117, 17.353], [5.199, 5.404, 15.422], [1.41, 1.77, 12.908], [5.839, 2.32, 14.799], [6.084, 4.297, 18.082], [0.992, 4.943, 15.877], [4.582, 0.806, 13.97], [0.526, 8.516, 13.695], [0.648, 2.176, 14.492], [9.35, 1.187, 14.477], [3.731, 4.455, 15.024]]}, "structure_after_r2SCAN": {"cell_angstrom": [10.5, 10.5, 30.0], "elements": "Si O O Si Si Si Si O O Si Si O Si O O O O O O Si O O Si O O O O Si O Si O Si O O O O O O Si O O O Si O Si O Si Si O Si O Si Si O O Si O O O O O O O Si O Si O O O O O O O O O O Hf O O O O O O Hf Hf O Hf Hf Hf Hf O Hf O O Hf Hf Hf O O O O O O Hf Hf O O O O O O O Hf O O Hf O O O O O Hf O Hf O O O O O O O Hf O Hf O Hf Hf O O O Hf O Hf Hf O O O O O O O O Ti O O O Ti O V O O Ti O Ti O V Ti O Ti", "tags": "1110011111001010100011011001101010001010101110000111001010011011011101011112112112111111121112112111212211211121221112212111221212211211211122111111111111111111111111111", "positions_angstrom": [[8.166, 0.827, 13.404], [3.393, 2.461, 10.646], [4.629, 4.71, 10.65], [3.596, 3.694, 6.592], [5.059, 10.08, 8.412], [8.775, 4.516, 11.626], [4.668, 5.066, 12.228], [1.822, 9.082, 14.634], [9.322, 5.39, 19.793], [2.152, 6.66, 11.964], [6.963, 6.134, 8.18], [6.933, 4.547, 8.47], [9.654, 9.925, 11.05], [4.485, 0.013, 5.202], [7.001, 1.944, 13.243], [4.47, 0.942, 7.716], [4.864, 8.054, 11.338], [0.477, 1.61, 7.859], [4.698, 9.013, 7.264], [1.615, 8.083, 7.051], [4.556, 3.736, 13.228], [10.303, 5.843, 9.29], [4.222, 6.594, 6.545], [8.684, 6.082, 11.323], [7.796, 3.621, 10.741], [10.227, 4.294, 7.202], [6.672, 10.283, 8.579], [5.845, 7.688, 12.553], [3.324, 10.299, 11.974], [5.058, 1.201, 6.199], [8.047, 6.054, 15.046], [3.952, 9.093, 5.801], [10.149, 0.193, 9.73], [4.401, 7.62, 5.265], [2.312, 8.982, 5.842], [0.42, 6.954, 6.979], [0.339, 9.606, 12.136], [8.428, 6.353, 7.477], [4.341, 3.371, 9.704], [5.656, 6.439, 7.288], [8.603, 0.307, 11.924], [4.059, 3.789, 8.14], [3.658, 9.057, 11.028], [2.397, 8.03, 11.131], [7.151, 3.219, 9.345], [4.502, 2.638, 5.748], [7.608, 0.792, 7.68], [0.862, 3.185, 7.676], [8.03, 2.126, 8.551], [8.015, 7.424, 10.776], [7.329, 3.555, 15.344], [0.682, 4.776, 10.137], [9.959, 5.845, 7.718], [2.048, 3.235, 6.576], [9.122, 8.53, 10.404], [10.395, 0.1, 8.113], [7.021, 7.053, 9.533], [1.39, 3.783, 9.103], [3.802, 5.15, 5.944], [4.107, 9.723, 9.634], [1.769, 1.33, 15.456], [8.996, 0.065, 7.251], [10.044, 4.094, 15.044], [1.887, 3.926, 18.365], [0.916, 9.347, 7.852], [8.49, 4.532, 14.716], [5.731, 2.537, 9.656], [7.301, 8.126, 12.048], [6.688, 1.162, 6.364], [1.848, 5.54, 10.882], [2.917, 7.122, 7.46], [5.902, 6.045, 12.6], [2.615, 8.095, 17.336], [8.867, 2.268, 17.502], [7.366, 10.361, 17.964], [6.927, 0.846, 24.567], [8.164, 3.822, 18.9], [4.47, 3.155, 15.957], [8.857, 6.622, 22.927], [1.702, 2.404, 17.86], [1.972, 3.837, 14.65], [10.121, 4.582, 22.186], [4.758, 9.283, 18.59], [8.243, 0.838, 16.361], [6.768, 6.218, 16.569], [6.842, 4.52, 20.375], [10.607, 1.216, 18.582], [6.036, 6.176, 19.731], [0.384, 2.928, 21.287], [5.454, 6.422, 23.437], [9.307, 8.111, 20.766], [5.813, 2.877, 21.531], [9.87, 8.246, 17.899], [3.767, 10.013, 23.395], [5.781, 10.791, 19.657], [10.499, 6.478, 21.5], [7.793, 8.2, 22.221], [1.292, 1.278, 20.362], [8.573, 5.079, 17.335], [1.75, 10.361, 17.782], [6.839, 5.423, 24.411], [4.263, 3.344, 20.214], [0.559, 8.123, 22.691], [5.687, 10.464, 23.377], [2.875, 7.382, 19.287], [6.002, 8.328, 16.247], [7.601, 3.288, 22.477], [6.482, 2.236, 19.397], [0.818, 4.786, 17.479], [3.132, 8.525, 20.796], [2.179, 3.085, 22.312], [3.323, 4.466, 17.962], [2.931, 1.157, 22.14], [6.252, 8.493, 23.547], [4.337, 1.316, 18.029], [8.323, 8.97, 19.017], [1.593, 4.144, 19.938], [6.572, 0.878, 21.76], [4.813, 4.709, 22.414], [6.887, 9.185, 20.44], [3.7, 7.154, 23.939], [3.122, 4.655, 21.417], [1.006, 6.843, 19.517], [0.75, 8.895, 16.505], [8.735, 9.879, 22.838], [10.079, 1.414, 22.282], [4.028, 9.996, 16.07], [9.092, 3.009, 24.516], [7.406, 7.162, 18.478], [2.027, 6.248, 21.904], [4.647, 1.9, 22.963], [9.987, 6.261, 18.143], [9.676, 2.726, 19.709], [8.369, 1.538, 23.398], [6.228, 1.205, 15.873], [10.387, 9.941, 21.644], [8.493, 4.665, 23.612], [0.968, 6.925, 13.058], [9.667, 10.368, 19.728], [4.202, 0.631, 20.705], [2.65, 8.281, 22.695], [1.646, 10.212, 22.443], [4.863, 3.222, 18.244], [3.321, 1.666, 12.45], [9.863, 8.72, 14.633], [10.278, 4.04, 11.243], [8.433, 4.25, 13.135], [10.0, 10.52, 16.831], [0.296, 6.863, 16.11], [4.065, 6.01, 20.119], [7.502, 10.208, 14.425], [3.403, 5.981, 12.768], [5.482, 10.096, 14.818], [2.702, 5.959, 15.647], [5.324, 8.602, 13.768], [4.79, 6.872, 17.923], [2.904, 0.897, 16.92], [6.305, 6.85, 21.603], [4.52, 8.438, 17.174], [5.297, 5.62, 15.354], [1.43, 1.935, 12.849], [5.933, 2.534, 14.661], [6.226, 4.699, 17.957], [1.038, 5.297, 15.624], [4.669, 1.018, 13.913], [0.601, 8.633, 13.581], [0.751, 2.388, 14.436], [9.386, 1.42, 14.372], [3.832, 4.66, 15.058]]}, "run_times": ["melt and quench of 2 cells with the learned potential PET-MAD, 64 runs (169 atoms): 1,965 to 6,290 s each on 4 vCPUs (AMD EPYC, Intel Xeon).", "r²SCAN relaxation, 128 runs (169 atoms): 113 to 1,026 s each on 16 vCPUs (AMD EPYC, Intel Xeon).", "HSE06 single point, 4 runs (169 atoms): 698 to 1,092 s each on 16 vCPUs (AMD EPYC, Intel Xeon)."]}